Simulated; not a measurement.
{"material": "amorphous Sn₄₅Zn₂₃Ge₂₁Si₁₁ oxide", "family": "amorphous oxide semiconductors", "design": {"base": "Sn", "second": "Zn", "second_percent": 23, "third": "Si", "third_percent": 11, "fourth": "Ge", "fourth_percent": 21}, "nominal_atomic_percent": {"Ge": 7.58, "O": 63.9, "Si": 3.97, "Sn": 16.25, "Zn": 8.3}, "method": "One cell of this glass, which learned potentials quenched from the melt and DFT then relaxed. One cell's values scatter about the glass's. Springs kept the hot anions from pairing. So fast a quench leaves more disorder than a real glass has, and the composition may really crystallise or unmix. VASP then calculated the cells in r²SCAN+rVV10 at one k-point, without spin. A learned potential proposes how the ions follow a strain or a field, and directions in which it slides are pinned. That can leave one cell's modulus a fifth too high. The moduli are Voigt's averages, an upper bound. Neighbours are counted within 1.32 times the cation's usual distance to its three nearest anions, and their means are over the cations. The mean bond length averages each kind of bond's median. The formation energy is from the elements' crystals and molecules, with no correction. The electrons' responses are plain r²SCAN's. The spectrum is of independent electrons on a finer mesh, with the empty bands raised by HSE06's shift. Tauc's line is fitted where α is 30,000 to 200,000 per cm, and no gap is given where it ends well below the cells' lowest transitions. The index is at 633 nm, from ε∞ in a finite field, with that spectrum's dispersion.", "check_against_measurements": {"summary": "Against measurements on dense films and bulk glasses of oxides and oxynitrides, this method's mean error, and its root-mean-square error in a change, were: density 1% low and 5% (45 cases); Young's modulus 18% low and 21% (29 cases); index 1% high and 3% (34 cases); dielectric constant κ 3% low and 37% (76 cases); Tauc gap 13% low and 23% (31 cases, and 1 with no value). Over amorphous materials of all sorts, they were 1% high and 2% for 50 bond lengths, and 1% high and 13% for 53 coordination numbers. No formation energy or thermal conductivity was compared.", "properties": {"density": {"bar": "met", "least_change_taken_as_resolved": "12%"}, "Young's modulus": {"bar": "missed, with an error in a change of 21% (23% among films), against a bar of 11% and 64% for predicting no change", "least_change_taken_as_resolved": "26%"}, "refractive index": {"bar": "missed, with an error in a change of 4.1% among films, against a bar of 3.5% and 19% for predicting no change", "least_change_taken_as_resolved": "7%"}, "dielectric constant κ": {"bar": "missed, with an error in a change of 37% (45% among films), against a bar of 15% and 90% for predicting no change", "least_change_taken_as_resolved": "57%"}, "mean bond length": {"bar": "missed, with an error in a change of 2.7% among films, against a bar of 2% and 22% for predicting no change", "least_change_taken_as_resolved": "4%"}, "mean coordination number": {"bar": "missed, with an error in a change of 13% (15% among films), against a bar of 10% and 69% for predicting no change", "least_change_taken_as_resolved": "17%"}}}, "atoms_in_the_cell": {"Ge": 7, "O": 62, "Si": 4, "Sn": 16, "Zn": 8}, "density_g_per_cm3": 5.404, "youngs_modulus_gpa": 86.221, "mean_coordination": 4.886, "mean_bond_length_angstrom": 1.955, "formation_energy_ev_per_atom": -1.85, "bulk_modulus_gpa": 68.444, "shear_modulus_gpa": 33.418, "failures": [], "structure_from_the_learned_potential": {"cubic_cell_side_angstrom": 10.759, "positions_angstrom": {"Ge": [[0.624, 9.903, 2.55], [8.162, 3.985, 9.67], [5.136, 3.459, 10.249], [5.996, 1.236, 8.141], [3.736, 6.471, 1.598], [5.803, 8.994, 5.144], [2.744, 4.115, 8.761]], "O": [[3.385, 2.392, 4.249], [6.866, 6.083, 7.06], [9.315, 5.16, 8.886], [0.355, 3.134, 1.906], [8.386, 2.343, 10.248], [5.899, 7.181, 4.609], [4.64, 4.248, 8.626], [0.061, 10.073, 9.075], [3.637, 5.336, 2.918], [3.736, 7.906, 2.633], [6.158, 2.485, 3.56], [8.645, 3.193, 3.171], [2.33, 5.646, 8.124], [6.972, 7.68, 9.736], [3.263, 3.397, 10.328], [2.026, 8.3, 7.409], [10.298, 8.59, 2.94], [10.384, 0.531, 2.936], [6.598, 4.585, 10.242], [2.867, 0.049, 6.554], [4.254, 5.055, 5.83], [1.12, 9.735, 0.903], [9.714, 6.22, 3.767], [5.383, 6.645, 0.836], [2.567, 9.299, 9.694], [8.337, 1.041, 4.997], [10.048, 1.899, 7.615], [5.669, 1.787, 9.799], [0.928, 4.008, 9.854], [1.403, 4.222, 4.982], [10.532, 6.655, 6.549], [7.96, 10.264, 9.776], [2.008, 9.973, 3.616], [0.162, 6.549, 1.405], [9.697, 4.132, 6.275], [2.288, 2.87, 7.629], [2.661, 6.299, 0.253], [5.196, 0.479, 2.194], [5.319, 2.264, 6.889], [4.074, 8.48, 5.48], [0.149, 9.497, 5.942], [2.015, 7.194, 4.732], [4.512, 7.609, 9.18], [5.438, 10.324, 8.279], [5.392, 9.268, 0.398], [5.452, 0.05, 5.025], [2.559, 1.751, 1.847], [7.826, 0.773, 1.815], [0.498, 7.241, 9.409], [5.222, 3.461, 1.238], [6.818, 9.259, 3.601], [7.011, 8.929, 6.398], [8.985, 4.651, 0.465], [7.451, 3.56, 7.962], [8.306, 7.16, 1.787], [6.786, 5.104, 3.017], [7.224, 3.843, 5.37], [10.501, 1.202, 0.157], [7.69, 0.946, 7.69], [2.045, 0.961, 9.865], [8.905, 7.959, 7.941], [0.594, 1.692, 5.11]], "Si": [[1.355, 10.294, 10.163], [9.808, 7.135, 2.4], [7.229, 3.736, 3.7], [5.531, 7.817, 10.421]], "Sn": [[0.041, 8.442, 7.707], [6.857, 0.528, 3.603], [4.341, 2.301, 2.549], [9.426, 2.012, 1.761], [2.565, 7.286, 9.214], [1.498, 2.462, 0.332], [2.167, 9.236, 5.496], [9.348, 0.865, 9.245], [7.21, 9.03, 8.32], [3.99, 6.534, 4.554], [0.524, 5.92, 4.872], [8.386, 2.477, 6.437], [10.634, 5.611, 10.469], [0.714, 3.029, 6.501], [5.757, 4.415, 6.885], [8.776, 5.945, 7.143]], "Zn": [[10.117, 0.234, 4.964], [7.09, 7.247, 3.206], [1.487, 2.486, 3.551], [7.256, 5.456, 1.176], [4.34, 9.569, 2.076], [6.593, 0.087, 0.433], [4.009, 1.308, 5.656], [3.492, 10.082, 8.186]]}}, "structure_relaxed_by_dft": {"cubic_cell_side_angstrom": 10.743, "positions_angstrom": {"Ge": [[0.626, 9.9, 2.545], [8.163, 3.983, 9.662], [5.136, 3.466, 10.246], [5.992, 1.241, 8.13], [3.712, 6.437, 1.581], [5.798, 8.983, 5.141], [2.739, 4.104, 8.75]], "O": [[3.362, 2.403, 4.254], [6.845, 6.079, 7.079], [9.312, 5.16, 8.869], [0.367, 3.141, 1.884], [8.398, 2.336, 10.257], [5.886, 7.174, 4.592], [4.635, 4.246, 8.614], [0.063, 10.051, 9.052], [3.614, 5.304, 2.909], [3.709, 7.879, 2.614], [6.145, 2.494, 3.566], [8.639, 3.188, 3.175], [2.322, 5.631, 8.086], [6.972, 7.656, 9.745], [3.266, 3.383, 10.324], [2.018, 8.279, 7.378], [10.297, 8.577, 2.952], [10.366, 0.548, 2.917], [6.598, 4.589, 10.234], [2.847, 0.063, 6.55], [4.249, 5.06, 5.818], [1.122, 9.701, 0.902], [9.685, 6.204, 3.761], [5.363, 6.618, 0.83], [2.555, 9.267, 9.679], [8.315, 1.04, 4.999], [10.041, 1.903, 7.627], [5.676, 1.79, 9.794], [0.936, 3.99, 9.825], [1.408, 4.211, 4.976], [10.513, 6.653, 6.526], [7.942, 10.249, 9.773], [2.02, 9.964, 3.609], [0.183, 6.531, 1.416], [9.688, 4.127, 6.269], [2.307, 2.849, 7.612], [2.649, 6.258, 0.216], [5.176, 0.482, 2.198], [5.32, 2.268, 6.869], [4.063, 8.475, 5.466], [0.14, 9.488, 5.929], [2.0, 7.184, 4.713], [4.516, 7.585, 9.148], [5.421, 10.314, 8.276], [5.359, 9.249, 0.398], [5.445, 0.054, 5.026], [2.558, 1.715, 1.841], [7.81, 0.79, 1.81], [0.499, 7.229, 9.391], [5.223, 3.46, 1.253], [6.846, 9.255, 3.611], [7.001, 8.911, 6.402], [8.995, 4.634, 0.473], [7.442, 3.541, 7.966], [8.304, 7.164, 1.767], [6.785, 5.117, 3.016], [7.215, 3.849, 5.371], [10.506, 1.178, 0.15], [7.688, 0.941, 7.68], [2.067, 0.942, 9.844], [8.884, 7.951, 7.935], [0.57, 1.69, 5.105]], "Si": [[1.347, 10.27, 10.148], [9.802, 7.128, 2.397], [7.222, 3.745, 3.699], [5.517, 7.796, 10.409]], "Sn": [[0.036, 8.426, 7.689], [6.846, 0.536, 3.597], [4.325, 2.31, 2.559], [9.407, 2.035, 1.731], [2.567, 7.272, 9.169], [1.512, 2.442, 0.325], [2.164, 9.231, 5.491], [9.334, 0.854, 9.233], [7.183, 9.007, 8.326], [3.973, 6.531, 4.534], [0.519, 5.904, 4.857], [8.386, 2.478, 6.432], [10.641, 5.601, 10.457], [0.722, 3.018, 6.5], [5.747, 4.41, 6.875], [8.758, 5.951, 7.135]], "Zn": [[10.084, 0.221, 4.947], [7.101, 7.261, 3.206], [1.464, 2.469, 3.54], [7.248, 5.47, 1.172], [4.294, 9.561, 2.066], [6.554, 0.102, 0.438], [4.0, 1.309, 5.653], [3.474, 10.109, 8.196]]}}, "run_times": ["melt and quench on the learned potential PET-MAD-S 1.6, 6 runs (97 to 100 atoms): 2,184 to 4,603 s each on 16 vCPUs (AMD EPYC, Intel Xeon).", "r²SCAN+rVV10 relaxation in VASP, 6 runs (97 to 100 atoms): 645 to 2,430 s each on 16 vCPUs (AMD EPYC, Intel Xeon).", "r²SCAN response to a field in VASP, 4 runs (97 to 100 atoms): 1,670 to 2,857 s each on 16 vCPUs (AMD EPYC, Intel Xeon).", "r²SCAN+rVV10 force constants in VASP, 4 runs (97 to 100 atoms): 1,416 to 2,252 s each on 16 vCPUs (AMD EPYC, Intel Xeon).", "r²SCAN+rVV10 elastic constants in VASP, 6 runs (97 to 100 atoms): 1,939 to 2,373 s each on 16 vCPUs (AMD EPYC, Intel Xeon).", "HSE06 levels in VASP, 4 runs (97 to 100 atoms): 208 to 453 s each on 16 vCPUs (AMD EPYC, Intel Xeon).", "r²SCAN optical spectrum in VASP, 4 runs (97 to 100 atoms): 1,069 to 1,928 s each on 16 vCPUs (AMD EPYC, Intel Xeon)."]}